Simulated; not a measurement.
{"formula": "C6H4N2O6", "space_group": "P2_1/c", "property": "spin–orbit splittings at the band edges", "method": {"name": "r²SCAN with spin–orbit coupling", "program": "dft", "known_error": "In our tests on 11 semiconductors with no atom heavier than tellurium, r²SCAN's split-off energies were typically 5% under the measured ones (in Carrier and Wei, arXiv:cond-mat/0403409), while its gaps are usually too narrow, and its spin splittings have had only one test against measurement (Sakano et al., arXiv:1205.3005)."}, "notes": ["The bands, and so the gap, were made self-consistent with spin–orbit coupling, with no atom moved.", "The crystal has an inversion, which with time reversal keeps every level twofold, so no band's spins are split.", "Coordinates of k are in the reciprocal axes of the conventional cell.", "The remaining notes are on the crystal's structure and ground state.", "In a crystal of molecules, the gap in r²SCAN+rVV10 was typically 35 to 45% narrower than by G₀W₀ in our tests."], "structure": {"cell": {"a": 11.614, "b": 4.879, "c": 12.196, "beta": 89.78}, "sites": [["C", "4e", 0.1335, 0.1564, 0.4661], ["C", "4e", 0.1723, 0.2031, 0.0577], ["C", "4e", 0.1994, 0.569, 0.926], ["C", "4e", 0.2754, 0.2293, 0.6083], ["C", "4e", 0.3002, 0.6455, 0.9775], ["C", "4e", 0.3385, 0.5003, 0.0675], ["H", "4e", 0.024, 0.1279, 0.3535], ["H", "4e", 0.122, 0.0337, 0.0891], ["H", "4e", 0.35, 0.6842, 0.446], ["H", "4e", 0.3851, 0.1819, 0.2164], ["O", "4e", 0.0366, 0.2395, 0.4202], ["O", "4e", 0.0747, 0.6481, 0.7838], ["O", "4e", 0.2211, 0.5813, 0.3023], ["O", "4e", 0.3098, 0.1153, 0.1904], ["O", "4e", 0.4856, 0.0622, 0.6903], ["O", "4e", 0.4966, 0.7194, 0.5781], ["N", "4e", 0.1641, 0.722, 0.8324], ["N", "4e", 0.4458, 0.5802, 0.1144]], "relaxed_in": "r²SCAN+rVV10", "starting_structure": "a measured one from the Crystallography Open Database"}, "values": {"r²SCAN_gap_without_the_coupling_eV": 2.38, "r²SCAN_gap_with_the_coupling_eV": 2.38, "valence_top_at": "near k = (0, 0.48, 0)", "conduction_bottom_at": "near k = (0.25, 0.46, 0.08)", "valence_spin_splitting_meV": 0, "valence_spin_splitting_coefficient_α_eV_Å": 0, "conduction_spin_splitting_meV": 0, "conduction_spin_splitting_coefficient_α_eV_Å": 0}, "ground_state": {"method": "r²SCAN+rVV10", "program": "dft", "energy_above_hull_meV_per_atom": 518, "magnetic_order": "none"}, "notes_on_the_results": {"notes": ["Without the coupling, neither edge is a threefold level that lies clear of the other bands, so no split-off energy is given.", "The remaining notes are on the crystal's structure and ground state.", "Its volume ends 7% smaller than in the measured structure from which it began. The calculation leaves out thermal and zero-point expansion."]}, "run_times": {"this_property": ["r²SCAN single point, 2 runs (72 atoms): 11 s (12 k-points) and 32 s (72 k-points) on 16 vCPUs (Intel Xeon).", "r²SCAN single point with band energies, 2 runs (72 atoms, 12 k-points): 21 s (bands at 27 k-points) and 29 s (bands at 59 k-points) on 16 vCPUs (Intel Xeon).", "r²SCAN+SOC single point with band energies (72 atoms, 12 k-points, with a search for the band edges over many further k-points): 47 s on 16 vCPUs (Intel Xeon).", "Together these used 37 vCPU-minutes."]}}